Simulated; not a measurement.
{"series": "Loss of iBu from Te(iBu)Z as a radical, in the gas", "what_changes": "the ligand Z, which stays", "about": "These values are gathered from the members' own records, and the series may have further members that aren't given here. A pair of members is compared in the methods that have both. The methods disagree on it if two put it in opposite orders, each by more than any stated margin, and it's otherwise too close to tell if one is within that margin. Signs are counted likewise. A percentage is null where the mean size is within the margin. Agreement between methods doesn't show that they're right.", "quantities": [{"quantity": "the reaction's enthalpy at 298 K, in kJ/mol", "methods_and_checks": ["Single points, in Gaussian bases, on PBE0-D3(BJ) structures, with shared vibrational and spin–orbit terms. CCSD(T) is in a triple-zeta basis, with MP2's correction to quadruple zeta. A member may never have been made. The check that follows covers only the members that are marked as within it. On 36 measured main-group bond enthalpies (nearly all to H, halogens or alkyls, and none of them to Ga or In), ωB97M-V is off by a mean of 10 kJ/mol (3.1%), and passes the marks that were set beforehand."], "members": [{"member": "TeH(iBu) (Z = H)", "note": "It's within the check. TeH has a degenerate ground state, whose spin–orbit lowering (about 22 kJ/mol to first order) is treated only roughly, and may be missed in part or wholly. Every method shares that error.", "ωB97M-V": 212.5, "PBE0-D3(BJ)": 214.1, "r²SCAN-D4": 196.7, "ωB97M(2)": 223.4, "CCSD(T)": 220.2}, {"member": "TeMe(iBu) (Z = Me)", "note": "It's within the check. TeMe has a degenerate ground state, whose spin–orbit lowering (about 22 kJ/mol to first order) is treated only roughly, and may be missed in part or wholly. Every method shares that error.", "ωB97M-V": 212.2, "PBE0-D3(BJ)": 212.0, "r²SCAN-D4": 194.7, "ωB97M(2)": 223.0, "CCSD(T)": 220.2}, {"member": "Te(iBu)2 (Z = iBu, isobutyl)", "note": "It's within the check.", "ωB97M-V": 216.1, "PBE0-D3(BJ)": 214.8, "r²SCAN-D4": 197.5, "ωB97M(2)": 227.1, "CCSD(T)": 224.2}, {"member": "Te(iBu)Cl (Z = Cl)", "note": "It's within the check. TeCl has a degenerate ground state, whose spin–orbit lowering (about 22 kJ/mol to first order) is treated only roughly, and may be missed in part or wholly. Every method shares that error.", "ωB97M-V": 216.3, "PBE0-D3(BJ)": 215.7, "r²SCAN-D4": 198.4, "ωB97M(2)": 227.4, "CCSD(T)": 224.5}], "agreement": {"margin": 4.0, "all methods": {"on_each_member's_sign": {"agree": 4, "disagree": 0}, "on_each_pair's_order": {"agree": 0, "disagree": 0, "too_close_to_tell": 6}}, "PBE0-D3(BJ) against ωB97M-V": {"on_each_member's_sign": {"agree": 4, "disagree": 0}, "on_each_pair's_order": {"agree": 0, "disagree": 0, "too_close_to_tell": 6}, "mean_difference": -0.125, "mean_absolute_difference_as_percent_of_the_mean_size": 0.4, "mean_absolute_difference_in_changes_between_members_as_percent_of_their_mean_size": null}, "r²SCAN-D4 against ωB97M-V": {"on_each_member's_sign": {"agree": 4, "disagree": 0}, "on_each_pair's_order": {"agree": 0, "disagree": 0, "too_close_to_tell": 6}, "mean_difference": -17.5, "mean_absolute_difference_as_percent_of_the_mean_size": 8.1, "mean_absolute_difference_in_changes_between_members_as_percent_of_their_mean_size": null}, "ωB97M(2) against ωB97M-V": {"on_each_member's_sign": {"agree": 4, "disagree": 0}, "on_each_pair's_order": {"agree": 1, "disagree": 0, "too_close_to_tell": 5}, "mean_difference": 11.0, "mean_absolute_difference_as_percent_of_the_mean_size": 5.1, "mean_absolute_difference_in_changes_between_members_as_percent_of_their_mean_size": null}, "CCSD(T) against ωB97M-V": {"on_each_member's_sign": {"agree": 4, "disagree": 0}, "on_each_pair's_order": {"agree": 1, "disagree": 0, "too_close_to_tell": 5}, "mean_difference": 8.0, "mean_absolute_difference_as_percent_of_the_mean_size": 3.7, "mean_absolute_difference_in_changes_between_members_as_percent_of_their_mean_size": null}}}, {"quantity": "the length of the bond that breaks, in Å", "methods_and_checks": ["Relaxed in PBE0-D3(BJ), in the DFT code. On 33 measured gas-phase bond lengths, PBE0-D3(BJ) is off by a mean of 0.009 Å (0.5%), and passes the marks that were set beforehand."], "members": [{"member": "TeH(iBu) (Z = H)", "PBE0-D3(BJ)": 2.161}, {"member": "TeMe(iBu) (Z = Me)", "PBE0-D3(BJ)": 2.156}, {"member": "Te(iBu)2 (Z = iBu, isobutyl)", "PBE0-D3(BJ)": 2.157}, {"member": "Te(iBu)Cl (Z = Cl)", "PBE0-D3(BJ)": 2.139}]}]}